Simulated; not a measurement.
{"formula": "Bi2Ge3O9", "space_group": "P6_3/m", "property": "Seebeck coefficient against doping and temperature", "of": {"carriers": "electrons"}, "method": {"name": "Boltzmann equation at a constant relaxation time, on r²SCAN's bands with spin–orbit coupling", "program": "The DFT code and BoltzTraP2 26.3.1", "known_error": "In our only tests with gaps over 1 eV in r²SCAN, on three oxides and TiCoSb, whose gaps reach 2.2 eV, it fell short of all 14 measured coefficients, typically by a third. Our checks add no k-points between the lines that a note describes, so a value can occasionally be off by several times what they show, above all where many bands cross near an edge, as in a supercell."}, "notes": ["Each mass is that of one parabolic band with as many electrons and the same conductivity or Seebeck coefficient.", "The values without an axis are for grains of all orientations side by side.", "While one sign of carrier conducts, the coefficient depends on how the relaxation time changes with energy, and not on its length. The second set of values has scattering in proportion to the density of states, which in doped crystals missed measurements by more, nearly always falling short, and sometimes had the wrong sign.", "The highest power factor is sought among the dopings of 10¹⁷ to 10²¹ per cm³ that give the coefficient the carriers' own sign, and leave the Fermi level within 0.5 eV of the gap.", "Doping only moves the Fermi level in the static crystal's bands, which is crude at 10²¹ per cm³. Phonon drag and polarons are left out, and whether the crystal can be so doped or so heated isn't calculated.", "The remaining notes are on the crystal's structure and ground state.", "With spin–orbit coupling a gap in r²SCAN is usually too narrow, so it needn't be nearer the real one than the gap without."], "structure": {"cell": {"a": 7.001, "c": 9.904}, "sites": [["Bi", "4f", "1/3", "2/3", 0.0265], ["Ge", "6h", 0.2915, 0.0745, 0.25], ["O", "6h", 0.0662, 0.7999, 0.25], ["O", "12i", 0.0787, 0.6507, 0.603]], "relaxed_in": "r²SCAN", "starting_structure": "a measured one from the Crystallography Open Database"}, "values": {"net_doping_per_cm3": [1e+18, 1e+19, 1e+20, 1e+21], "seebeck_coefficient_microvolt_per_K": {"300 K": [-538, -343, -172, -64], "600 K": [-660, -462, -272, -103], "900 K": [-711, -513, -317, -130]}, "seebeck_coefficient_with_scattering_by_density_of_states_microvolt_per_K": {"300 K": [-474, -277, -92, -42], "600 K": [-571, -373, -183, -62], "900 K": [-636, -438, -244, -84]}, "seebeck_coefficient_by_axis_microvolt_per_K": {"a": {"300 K": [-538, -342, -165, -32], "600 K": [-635, -437, -244, -65], "900 K": [-684, -486, -289, -105]}, "c": {"300 K": [-539, -344, -176, -77], "600 K": [-672, -475, -285, -115], "900 K": [-722, -524, -328, -137]}}, "conductivity_over_relaxation_time_1e18_per_ohm_m_s": {"300 K": [0.027, 0.27, 2.6, 19], "600 K": [0.022, 0.22, 2.1, 17], "900 K": [0.018, 0.18, 1.8, 15]}, "conductivity_over_relaxation_time_by_axis_1e18_per_ohm_m_s": {"a": {"300 K": [0.015, 0.15, 1.4, 8.3], "600 K": [0.011, 0.11, 1.0, 6.3], "900 K": [0.0077, 0.077, 0.74, 5.2]}, "c": {"300 K": [0.052, 0.52, 5.0, 42], "600 K": [0.045, 0.45, 4.4, 38], "900 K": [0.039, 0.39, 3.8, 34]}}, "fermi_level_above_the_conduction_band_bottom_eV": {"300 K": [-0.09, -0.03, 0.05, 0.17], "600 K": [-0.26, -0.14, -0.01, 0.16], "900 K": [-0.45, -0.27, -0.09, 0.13]}, "conductivity_mass_in_electron_masses": {"300 K": [1.0, 1.0, 1.1, 1.5], "600 K": [1.3, 1.3, 1.3, 1.7], "900 K": [1.6, 1.6, 1.6, 1.9]}, "seebeck_mass_in_electron_masses": {"300 K": [1.4, 1.4, 1.6, 2.2], "600 K": [1.8, 1.8, 1.9, 1.9], "900 K": [1.8, 1.8, 1.8, 1.7]}, "highest_power_factor_over_relaxation_time_1e10_W_per_m_K2_s": {"300 K": 12, "600 K": 22, "900 K": 28}, "doping_at_that_power_factor_per_cm3": {"300 K": 5e+20, "600 K": 4e+20, "900 K": 5e+20}, "seebeck_coefficient_at_that_power_factor_microvolt_per_K": {"300 K": -106, "600 K": -161, "900 K": -179}, "gap_of_these_bands_eV": 3.56}, "ground_state": {"method": "r²SCAN", "program": "dft", "energy_above_hull_meV_per_atom": 21, "magnetic_order": "none"}, "notes_on_the_results": {"notes": ["The bands have a gap of 3.56 eV, against a gap of 3.71 eV without spin–orbit coupling.", "Within 0.3 eV of their bottom, the conduction bands have minima at Γ (one valley) and at K (2 valleys, 0.10 eV higher). Valleys with a barrier of under 15 meV between them count as one. Where two bands cross, the interpolation can make the crossing look like a valley.", "The sums count the calculated bands' states within 1.2 eV of the band edges, with BoltzTraP2's limit on the Fermi function's argument (fd._FD_XMAX) set to 60. For the second set, our script finds the mean squared velocity at each energy in bins of 0.005 meV, on up to eight randomly shifted k-meshes.", "BoltzTraP2 interpolated the bands from 180 k-points that symmetry leaves distinct, and misses further points near the edges by about 1 meV. The crystal's lattice planes lie up to 9.9 Å apart, so each k-point near a band edge was put on a line of 16 across the zone, at right angles to those planes. As a check, the sums were repeated with lines of half as many, and with a Fourier series that is smoother from one line to the next, each time with other random shifts. That changes the given tables of Seebeck coefficients and conductivities by 4% or less, with a coefficient's size taken as at least 86 μV/K and at most 500.", "The remaining notes are on the crystal's structure and ground state.", "Without spin–orbit coupling, a wide gap in r²SCAN of an oxide of Bi is typically within about 10% of the measured edge of absorption."]}, "run_times": {"this_property": ["r²SCAN+SOC single point with band energies, 3 runs (28 atoms, 48 k-points): from 36 s (bands at 18 k-points) to 3.9 min (bands at 130 k-points) on 16 vCPUs, summing to 5.7 min.", "BoltzTraP2, band interpolation and Boltzmann transport, 3 runs (28 atoms, 13 bands): from 11 s (180 irreducible k-points) to 13 s (100 irreducible k-points) on 4 vCPUs (Intel Xeon), summing to 36 s.", "BoltzTraP2, band interpolation and search for valleys (28 atoms, 13 bands, 56 irreducible k-points): 2 s on 4 vCPUs (AMD EPYC).", "Together these used 94 vCPU-minutes."]}}